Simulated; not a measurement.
{"formula": "CsRb3Au6S5", "space_group": "P31m", "property": "effective masses", "method": {"name": "r²SCAN+rVV10 without spin–orbit coupling or phonons, as the bare bands' conductivity masses, averaged over each edge's carriers at 300 K", "program": "The DFT code and BoltzTraP2 26.3.1", "known_error": "We have no test on bands as narrow as its holes', whose masses depend strongly on the functional, and whose real carriers often hop as small polarons, while in our tests the electrons' masses of 12 semiconductors were 8% off HSE06's."}, "notes": ["A carrier's mass is the harmonic mean over directions.", "The distance to the next band is the least at one k-point, among the states within 0.1 eV of the edge.", "Spin–orbit coupling on its heavy atoms can change the masses markedly.", "Spin–orbit coupling splits a degenerate valence top, and can make the holes' density-of-states mass lighter.", "Coordinates of k are in the reciprocal axes of the conventional cell.", "The remaining notes are on the crystal's structure and ground state.", "The gap in r²SCAN+rVV10 is typically 20 to 30% too narrow, by our tests.", "With spin–orbit coupling a gap in r²SCAN+rVV10 is usually too narrow, so it needn't be nearer the real one than the gap without."], "values": {"electron_mass_mₑ": 0.62, "electron_masses_by_direction_mₑ": {"in the ab plane": 0.53, "along c": 0.93}, "electron_density_of_states_mass_mₑ": 0.97, "effective_density_of_conduction_states_at_300_K_per_cm3": 2.4e+19, "conduction_bottom_at": "near k = (0.35, 0.31, 0.06)", "distance_to_the_next_conduction_band_eV": 0.52, "hole_mass_mₑ": 5.4, "hole_masses_by_direction_mₑ": {"in the ab plane": 4.5, "along c": 8.9}, "hole_density_of_states_mass_mₑ": 9.7, "effective_density_of_valence_states_at_300_K_per_cm3": 7.5e+20, "valence_top_at": "A", "distance_to_the_next_valence_band_eV": 0.0}, "structure": {"cell": {"a": 9.945, "c": 5.11}, "sites": [["Cs", "1a", 0, 0, 0], ["Rb", "3c", 0.4007, 0, 0.3115], ["Au", "6d", 0.1724, 0.717, 0.7833], ["S", "2b", "1/3", "2/3", 1.0445], ["S", "3c", 0.7445, 0, 0.5152]], "relaxed_in": "r²SCAN+rVV10", "starting_structure": "a calculated one, made by putting other elements into a structure from the Materials Project or the Crystallography Open Database and relaxing it with the learned potential PET-OMat"}, "ground_state": {"method": "r²SCAN+rVV10", "program": "dft", "energy_above_hull_meV_per_atom": 12, "magnetic_order": "none"}, "notes_on_the_results": {"notes": ["Two bands meet at the valence top, to within 5 meV."]}, "run_times": {"this_property": ["r²SCAN+rVV10 single point with band energies, 5 runs (15 atoms, 24 k-points): from 9 s (bands at 31 k-points) to 43 s (bands at 320 k-points) on 16 vCPUs (AMD EPYC), summing to 2.0 min.", "r²SCAN+rVV10 single point with band energies (15 atoms, 24 k-points, bands at 1 k-point): 9 s on 4 vCPUs (AMD EPYC).", "BoltzTraP2, band interpolation and Boltzmann transport (15 atoms, 4 bands, 360 irreducible k-points): 3 s on 4 vCPUs (Intel Xeon).", "Together these used 34 vCPU-minutes."]}}